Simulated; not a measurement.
{"formula": "Sr5In2N4", "space_group": "Cmce", "property": "band gap", "method": {"name": "HSE06, without phonons or spin–orbit coupling", "program": "dft", "known_error": "In our tests HSE06 left no gap in two magnets that are measured to have one of about 1 eV or more."}, "notes": ["The calculation keeps the crystal's symmetry, so it could miss a gap that needs orbitals or charges to order, or atoms to pair."], "caution": "The crystal's structure or ground state is in some doubt; see the notes after the results.", "structure": {"cell": {"a": 5.235, "b": 12.098, "c": 15.496}, "sites": [["Sr", "4a", 0, 0, 0], ["Sr", "8f", 0, 0.1193, 0.3259], ["Sr", "8f", 0, 0.2299, 0.5789], ["In", "8f", 0, 0.0942, 0.8059], ["N", "8f", 0, 0.083, 0.1561], ["N", "8f", 0, 0.1946, 0.9226]], "relaxed_in": "r²SCAN", "starting_structure": "a guess, made by putting other elements into another crystal's structure, and relaxing or resizing it with learned potentials"}, "values": {"band_gap_eV": 0.0}, "ground_state": {"method": "r²SCAN", "program": "dft", "energy_above_hull_meV_per_atom": 0, "band_gap_eV": 0.0, "magnetic_order": "ferromagnetic", "kind_of_order_is_decided_in_this_method": false}, "notes_on_the_results": {"notes": ["Neither spin has a gap at the Fermi level in HSE06.", "The remaining notes are on the crystal's structure and ground state.", "The magnetic order is undecided, since a rougher run with opposed spins, which are slight within the atomic spheres, ended near or below parallel spins and wasn't followed up. DFT often gives a metal weak moments that the real one lacks, so this one's may not be real."]}, "run_times": {"this_property": ["HSE06 single point with band energies (22 atoms, 30 k-points, bands at 7 k-points, spin-polarised): 5.8 min on 32 vCPUs (AMD EPYC)."]}}